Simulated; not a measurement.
{"formula": "TaAl4", "space_group": "I4/m", "property": "optical response and colour of a metal", "method": {"name": "r²SCAN", "program": "dft", "known_error": "In our tests on 21 metals, its reflectance near 633 nm missed the measured one by 4 percentage points in the median, but by 19 to 28 in copper, TiN and AuAl₂, and in an earlier test by 38 in VN."}, "notes": ["The spectrum is that of independent particles, without local fields or spin–orbit coupling. The free electrons' damping isn't calculated, but taken as 0.1 eV. The transitions between bands are smeared by 0.1 eV, and their lifetimes, which would smooth peaks and dips, are left out.", "A reflectance is a flat surface's at normal incidence, and the colour is that of its mirror reflection in daylight. They and ε are means over polarisations. The film is free-standing and has that mean ε, and the sunlight is AM1.5G. The sphere is far smaller than the wavelength, and a value for a range is a mean over photon energy.", "The lowest plasmon is taken as the first energy at which ε₁ rises through zero with an ε₂ under 2, or under 5 if that zero is sharp. The strongest peak of energy loss can lie far higher. Over 8 eV ε₁ often grazes zero, so the plasmon can be many eV wide, and another zero could have counted. Its energy hasn't been tested against measurement."], "structure": {"cell": {"a": 6.537, "c": 3.742}, "sites": [["Ta", "2a", 0, 0, 0], ["Al", "8h", 0.2037, 0.389, 0]], "relaxed_in": "r²SCAN", "starting_structure": "a calculated one from the Alexandria database"}, "values": {"unscreened_plasma_energy_of_free_electrons_eV": 4.23, "least_unscreened_plasma_energy_over_polarisations_eV": 3.33, "polarisation_of_plasmon_and_onset": "across c", "lowest_plasmon_eV": 17.73, "interband_onset_eV": null, "reflectance_percent": {"450 nm": 60, "550 nm": 57, "633 nm": 56, "650 nm": 56}, "permittivity_at_633_nm": {"ε1": 19, "ε2": 31}, "interband_ε2": {"0.5 eV": 43, "0.75 eV": 19, "1 eV": 15, "1.25 eV": 18, "1.5 eV": 18, "2 eV": 31, "3 eV": 21, "5 eV": 13}, "colour_CIELAB": {"L*": 81, "a*": -1, "b*": -2, "C*": 2}, "sunlight_absorbed_by_an_opaque_piece_percent": 45, "daylight_through_a_10_nm_film_percent": 13, "width_of_hyperbolic_range_eV": 0.0, "absorption_of_a_small_sphere_in_water_um2_per_um3": {"400 to 700 nm": 8.0, "700 to 1350 nm": 3.8}, "mean_interband_ε2_from_800_to_2500_nm": 20}, "ground_state": {"method": "r²SCAN", "program": "dft", "energy_above_hull_meV_per_atom": 106, "magnetic_order": "none"}, "notes_on_the_results": {"notes": ["The free electrons' plasma energy is 4.23 eV (4.6 across c and 3.3 along c). The plasmon is given for light polarised across c, where the crystal conducts best. That polarisation's ε₁ first rises through zero at 0.99 eV, but with an ε₂ of 20 that is too damped to count as a plasmon. The lowest zero that is sharp, or has little loss, is the plasmon at 17.73 eV.", "Up to 8 eV, the mean ε₂ of the transitions between bands has local peaks of 34 at 2.5 eV and 25 at 3.9 eV. For light polarised across c, the ε₂ of the transitions between bands is already over 1 at 0.3 eV, the lowest energy that is looked at, so no onset is given. A clear window, in which it stays under 1 just above the plasmon, is looked for only where the plasmon lies under 5 eV.", "At 633 nm, depending on the polarisation, it reflects 58% across c and 53% along c, a contrast of 5 points.", "Between 0.5 and 5 eV, a small sphere of it in water absorbs with its most prominent peak at 0.96 eV, where its cross-section for each volume is 4.6 μm² per μm³ and ε is −2.1 + 21i for the polarisation that absorbs most. By 5 eV that cross-section has risen further, to 37. The sphere's plasmon needs ε₁ near −3.5 and a small ε₂.", "From 2.52 eV to 3.34 eV, ε₁ is negative for one polarisation and positive for another, and that is the widest of several such stretches. But to count as hyperbolic it has to be larger in size than ε₂ in both, and no such range is 0.05 eV wide. Within that stretch it comes nearest at 2.73 eV, where ε is −5.9 + 27i across c and 7.0 + 31i along c."]}, "run_times": {"this_property": ["r²SCAN single point with independent-particle optics (5 atoms, 768 k-points, 384-point k-mesh for the optics, 43 bands, k·p interpolation between the k-points): 22 s on 4 vCPUs (AMD EPYC)."]}}